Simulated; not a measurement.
{"property": "adsorption energy", "adsorbate": "PhSH", "adsorbate_name": "benzenethiol", "adsorbate_formula": "C6H6S", "surface": "bare Ru(0001)", "series": ["Adsorption of H2S and the thiols, RSH, on bare Ru(0001), changing the group R", "Adsorption of substituted benzenes on bare Ru(0001), changing the substituent", "Adsorption of PhSH on the close-packed faces of bare metals, changing the metal", "Adsorption of PhSH on the metals, nitrides and oxides that meet in selective deposition, changing the surface", "Adsorption of PhSH on Ru(0001), changing how the surface is ended"], "definition": "The energy of the slab with one adsorbate, less those of the relaxed clean slab and the free adsorbate, so that a negative one means binding. It has no zero-point, thermal or spin–orbit term.", "method": "Plane-wave PAW DFT, with a dipole correction and Gaussian smearing of 0.2 eV, extrapolated to none. r²SCAN+rVV10 relaxed the slabs at a cutoff of 570 eV with a shifted 2×2 mesh, and their energies are single points with a shifted 3×3 mesh. rev-vdW-DF2 and vdW-DF2 each relaxed the lowest structure and its references again, with no search of its own (so a looser form may be lower in it) and with the slab scaled to its own lattice, at 510 eV (570 for vdW-DF2). The free adsorbate is in a box, at Γ with 0.01 eV of smearing, relaxed from a conformer that the learned potential OrbMol chose. The DFT code's cutoffs are the middle of a smooth edge, and its single points have its search for lower electronic states. The slab's runs have no spin.", "slab": "The slab was cut from the bulk crystal, with 4 atomic layers. The lowest 2 are held at the bulk's places. Its cell has 64 Ru, and one adsorbate on one side, which is 0.99 per nm².", "search": "The learned potential PET-MAD with D3 and another learned potential proposed poses from 240 starts and 64 further moves. DFT took a few steps in 12 trials, and went on to relax 4. The search was for the whole molecule, and didn't look for its reactions, whose products may lie much lower. Starts were put in contact, so a barrier may lie between the gas and a structure here.", "known_errors": "Against 16 measured energies of NH₃ and small organic molecules on Cu, Ag, Au and Pt, r²SCAN+rVV10 failed our check. It missed them by 0.22 eV on average (31% of their mean), always binding too strongly, and changes between like cases by 0.22 eV (42%). The other methods' errors in the energies were 11% in rev-vdW-DF2, 34% in vdW-DF2 and 55% in RPBE (4 cases). Against the RPA on its own structures, on Cu, Ru, Mo and TiN, r²SCAN+rVV10 bound molecules more strongly by 0.42 eV on average (44%, in 38 cases), and atoms and radicals by 0.45 eV (12%, in 17). rev-vdW-DF2 did so by 21% and 13%. In 70 random cases, two searches that were at least as thorough as this one differed by over 0.05 eV in five (by up to 1.2 eV, or about 50%), and in a sixth only one of them found a minimum with the molecule whole. So a lower structure is missed in a few per cent or more. In 25 cases, 1.3 to 2 times the area moved the energy by 0.02 eV on average (1%), and 0.19 at most. On ten metallic faces two more held layers moved CO's and O's energies by 0.06 eV on average (2%), and by 0.13 at most.", "adsorption_energy_eV": {"r²SCAN+rVV10": -3.64, "rev-vdW-DF2": -3.25, "vdW-DF2": -1.02}, "agreement": "The 3 functionals agree on the sign. They span 2.62 eV, or 72% of r²SCAN+rVV10's value.", "lower_product_from_another_start": {"about": "So in r²SCAN+rVV10 the whole adsorbate is at best metastable. The barrier to this wasn't calculated and may be high, and other products may lie lower.", "binding": "It is split into C6H5S (bonded to the surface's Ru) and H (bonded to the surface's Ru). Within the adsorbate 1 S–H bond opened.", "energy_from_the_same_zero_eV": {"r²SCAN+rVV10": -5.08, "rev-vdW-DF2": -4.63, "vdW-DF2": -2.18}}, "log10_of_the_desorption_rate_per_s": {"about": "Only an estimate, which takes the binding energy for the barrier. Its prefactor of 1e16 per second is assumed, and could be off by two or three powers of ten. Each 0.1 eV of error in the energy is about another, and r²SCAN+rVV10 mostly binds too strongly, so the true rate is probably higher, and may lie outside the range. A reaction may come first.", "150 °C": {"r²SCAN+rVV10": -27, "range_over_the_functionals": [-27, 4]}, "300 °C": {"r²SCAN+rVV10": -16, "range_over_the_functionals": [-16, 7]}}, "in_r²SCAN+rVV10": {"geometry": {"about": "A bond here is a distance within 0.4 Å of the sum of two covalent radii, or 0.3 Å with H.", "binding": "Its S is bonded to 2 Ru of the surface; 4 of its C are each bonded to 1 Ru of the surface.", "bonds_to_the_surface": {"adsorbate S (which had bonds to 1 C and 1 H) to surface Ru": {"ang": [2.35, 2.35], "bond_index_ICOBI": [0.36, 0.36]}, "adsorbate C (which had bonds to 2 C and 1 S) to surface Ru": {"ang": [2.12], "bond_index_ICOBI": [0.37]}, "adsorbate C (which had bonds to 2 C and 1 H) to surface Ru": {"ang": [2.17, 2.17, 2.59], "bond_index_ICOBI": [0.4, 0.39, 0.16]}}, "height_of_its_lowest_S_over_the_outermost_Ru_ang": 1.9, "its_most_changed_bonds_free_and_adsorbed_ang": {"C–C": [[1.387, 1.444], [1.388, 1.443], [1.395, 1.443], [1.396, 1.442]], "S–H": [[1.341, 1.379]], "S–C": [[1.762, 1.789]]}, "largest_move_in_the_slab_but_for_H_ang": {"Ru": 0.07}, "shortest_distance_to_its_periodic_images_ang": 5.54}, "parts_of_the_energy_eV": {"straining_the_slab": 0.22, "straining_the_adsorbate": 1.05, "between_its_periodic_images_without_the_slab": 0.0, "joining_the_two_in_those_shapes": -4.91}, "rVV10's_term_within_the_whole_eV": -0.95, "bader_charges_e": {"net_on_the_adsorbate's_atoms": -0.58, "at_its_closest_bonds_before_and_after": {"adsorbate S (which had bonds to 1 C and 1 H)": [0.1, -0.04], "adsorbate C (which had bonds to 2 C and 1 S)": [-0.15, -0.24], "adsorbate C (which had bonds to 2 C and 1 H)": [0.0, -0.1], "surface Ru": [-0.06, 0.02]}}, "dipole_of_the_free_adsorbate_debye": 1.03, "work_function_clean_and_covered_eV": [5.15, 3.82], "d_band_centre_of_the_clean_site_from_the_fermi_level_eV": {"Ru": -1.59}, "other_relaxed_structures": [{"binding": "Its S is bonded to 1 Ru of the surface; 5 of its C are each bonded to 1 Ru of the surface.", "closest_bonds": ["adsorbate S (which had bonds to 1 C and 1 H) to surface Ru, 2.35 Å", "adsorbate C (which had bonds to 2 C and 1 H) to surface Ru, 2.15 Å"], "energy_from_the_same_zero_eV": -3.54}], "structure": {"about": "In Å, from the slab's nearest atom, with z along the outward normal.", "cell_ang": [[10.788, 0.0, 0.0], [-5.394, 9.343, 0.0], [0.0, 0.0, 27.0]], "adsorbate": ["S 0.00 1.85 1.95", "C -0.01 0.07 2.12", "C -1.26 -0.65 2.08", "C -1.28 -2.08 2.25", "C -0.03 -2.79 2.23", "C 1.23 -2.10 2.24", "C 1.23 -0.66 2.08", "H 0.00 2.34 3.24", "H -2.18 -0.09 2.33", "H -2.15 -2.55 2.67", "H -0.04 -3.83 2.54", "H 2.09 -2.57 2.68", "H 2.15 -0.12 2.32"], "nearest_atoms_of_the_slab": ["Ru 0.00 0.00 0.00", "Ru 1.38 -2.35 0.09", "Ru -1.38 -2.36 0.09", "Ru -2.74 0.00 0.06", "Ru 2.75 0.01 0.06", "Ru -1.35 2.38 0.10", "Ru 1.35 2.37 0.10", "Ru 0.00 -4.72 0.05", "Ru -4.08 -2.35 0.03", "Ru 4.07 -2.35 0.03", "Ru -2.71 -4.68 0.04", "Ru 2.71 -4.68 0.04", "Ru 0.00 4.72 0.04", "Ru -4.06 2.33 0.04", "Ru 4.05 2.33 0.04"]}}, "as_the_other_functionals_relaxed_it": {"rev-vdW-DF2": {"lattice_longer_by_percent": 0.5, "binding": "Its S is bonded to 2 Ru of the surface; 5 of its C are each bonded to 1 Ru of the surface.", "bond_from_its_S_to_Ru_ang": 2.37}, "vdW-DF2": {"lattice_longer_by_percent": 3.6, "binding": "Its S is bonded to 1 Ru of the surface; 4 of its C are each bonded to 1 Ru of the surface.", "bond_from_its_S_to_Ru_ang": 2.51}}, "orbital_levels_from_the_vacuum_eV": {"about": "An empty level within 1.2 eV of the vacuum is left out.", "r²SCAN+rVV10": {"free_adsorbate": {"highest_filled": -5.56}}}, "runs_below": "They are those on the slab with its adsorbate, and any that ran out of memory. The references' had like inputs, and are left out with their warnings. The first steps were stopped after six on purpose, which the DFT code can call a failure.", "run_times": ["relaxations with a learned potential, and not DFT (77 atoms): 24 s on one shared H100.", "search for poses with the learned potential PET-MAD-S 1.6.0 and D3 (77 atoms): 1,012 s on 16 vCPUs (AMD EPYC).", "r²SCAN+rVV10 first steps from several poses in the DFT code, 4 runs (77 atoms): 503 to 968 s each on 8 vCPUs (AMD EPYC).", "r²SCAN+rVV10 relaxation, 4 runs (77 atoms): 105 to 660 s each on 8 vCPUs (AMD EPYC).", "r²SCAN+rVV10 single point, 3 runs (77 atoms): 384 to 944 s each on 8 vCPUs (AMD EPYC).", "rev-vdW-DF2 relaxation, 2 runs (77 atoms): 224 to 273 s each on 8 vCPUs (AMD EPYC).", "rev-vdW-DF2 single point, 2 runs (77 atoms): 108 to 109 s each on 8 vCPUs (AMD EPYC).", "vdW-DF2 relaxation, 2 runs (77 atoms): 466 to 531 s each on 8 vCPUs (AMD EPYC).", "vdW-DF2 single point, 2 runs (77 atoms): 102 to 114 s each on 8 vCPUs (AMD EPYC)."]}